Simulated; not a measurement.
{"formula": "KCeThTe6", "space_group": "Amm2", "property": "relaxed structure and formation energy", "method": {"name": "r²SCAN+rVV10", "program": "our DFT code", "known_error": "On compounds with a large volume per atom in our tests, it missed measured formation enthalpies by 0.06 eV per atom and volumes by 1.7% on average. Its competing phases and elements may have used any of our builds. Put on one zero, their energies agreed within 0.13 meV per atom in nine of ten, but about one magnetic run in fifty ended in another state."}, "notes": ["A learned potential took the relaxation's first steps, and DFT finished it. No distortion of lower symmetry was looked for, except any that an order of spins or orbitals brings, so the crystal may be unstable against one.", "The values with spin–orbit coupling rest on a further run, with no atom moved and the spins started along c. All the others leave it out. In our tests on ThN and ThTe, the coupling raised the formation energy by 0.01 eV per atom in our DFT code, but by 0.06 and 0.03 in VASP.", "The hull is built from a list of measured and predicted phases of these elements, in the same method. Most of those were relaxed by a learned potential and then loosely by DFT, which in a few left the potential's cell as it was.", "In our tests the cohesive energies of Th to Cm missed by up to 1 eV per atom.", "The states at the Fermi level are averaged over about 0.1 eV.", "A label such as Te1 counts that element's sites, in the structure's order.", "The formation energy is relative to bcc K, fcc Ce, fcc Th and trigonal Te.", "Our list of phases has no other structure of this formula, so none was compared.", "r²SCAN leaves the 4f electron of trivalent Ce at the Fermi level, which can make an insulator a metal. A partly filled 4f shell has several states in r²SCAN, and a calculation can end in one that is up to 0.1 eV per atom above the lowest.", "Thorium has no stable isotope, so this crystal is radioactive.", "r²SCAN+rVV10 can give a metal moments that are too large, or that the real one lacks, and can choose the wrong order.", "The moment on Ce is the spin alone, without the orbital moment, which opposes the spin and is usually larger."], "caution": "Some of these results are doubtful; see the notes after them.", "structure": {"cell": {"a": 6.068, "b": 4.426, "c": 23.761}, "sites": [["K", "2a", 0, 0, 0], ["Ce", "2a", 0, 0, 0.1806], ["Th", "2b", 0.5, 0, 0.8218], ["Te", "2a", 0, 0, 0.777], ["Te", "2b", 0.5, 0, 0.227], ["Te", "4c", 0.2456, 0, 0.6034], ["Te", "4c", 0.2587, 0, 0.4005]], "relaxed_in": "r²SCAN+rVV10", "before_relaxation": {"source": "a calculated one, made by putting other elements into a structure from the Materials Project or the Crystallography Open Database and relaxing it with the learned potential PET-OMat", "space_group": "Amm2", "cell": {"a": 6.186, "b": 4.452, "c": 24.026}, "sites": [["K", "2a", 0, 0, 0], ["Ce", "2a", 0, 0, 0.1825], ["Th", "2b", 0.5, 0, 0.8226], ["Te", "2a", 0, 0, 0.7767], ["Te", "2b", 0.5, 0, 0.2274], ["Te", "4c", 0.2409, 0, 0.6089], ["Te", "4c", 0.2564, 0, 0.3972]]}}, "values": {"formation_energy_eV_per_atom": -1.254, "energy_above_hull_meV_per_atom": 23, "cohesive_energy_eV_per_atom": 4.21, "band_gap_eV": 0.0, "states_at_fermi_level_per_eV_per_atom": 0.4, "unenhanced_sommerfeld_coefficient_mJ_per_K2_per_mol_of_atoms": 0.95, "density_g_per_cm3": 6.12, "volume_Å3_per_atom": 35.45, "magnetic_order": "antiferromagnetic", "kind_of_order_is_decided_in_this_method": false, "net_moment_μB_per_formula_unit": 0.0, "formation_energy_with_spin_orbit_eV_per_atom": -1.252, "band_gap_with_spin_orbit_eV": 0.0, "states_at_fermi_level_with_spin_orbit_per_eV_per_atom": 0.41, "dimensions_of_bonding": 3, "is_polar": true, "nearest_neighbours_Å": {"Te–Te": 2.93, "Th–Te": 3.16, "Ce–Te": 3.18, "K–Te": 3.6}, "neighbours": {"K": "8 Te (4 at 3.60 and 4 at 3.63 Å)", "Ce": "8 Te (2 at 3.18, 2 at 3.23 and 4 at 3.24 Å)", "Th": "8 Te (2 at 3.16, 2 at 3.22 and 4 at 3.25 Å)", "Te1": "2 Ce at 3.18 Å and 2 Th at 3.22 Å", "Te2": "2 Th at 3.16 Å and 2 Ce at 3.23 Å", "Te3": "2 Te at 2.98 and 3.09 Å, 2 Ce at 3.24 Å and 2 K at 3.63 Å", "Te4": "2 Te at 2.93 and 3.14 Å, 2 Th at 3.25 Å and 2 K at 3.60 Å"}, "lowest_mixture_of_other_formulas": [{"formula": "CeTe3", "space_group": "Cmcm", "share_of_atoms": 0.444, "formation_energy_eV_per_atom": -1.173, "structure_is_from": "the Materials Project"}, {"formula": "KTh2Te6", "space_group": "Immm", "share_of_atoms": 0.333, "formation_energy_eV_per_atom": -1.287, "structure_is_by_analogy": true}, {"formula": "K2ThTe3", "space_group": "C2/m", "share_of_atoms": 0.222, "formation_energy_eV_per_atom": -1.471, "structure_is_by_analogy": true}], "energy_above_that_mixture_meV_per_atom": 23}, "notes_on_the_results": {"notes": ["Through its 8 Te, Ce shares faces with 2 Ce, edges with 4 Th, and corners with 2 Ce. Through its 8 Te, Th shares faces with 2 Th, edges with 4 Ce, and corners with 2 Th. That count leaves out K.", "The magnetic order is undecided, since the lowest states are too close to rank with confidence."]}, "run_times": {"relaxation_and_ground_state": ["The learned potential PET-MAD, first guess at the structure, which DFT may not use (9 atoms): 12 s on 4 vCPUs (AMD EPYC).", "Our DFT code, r²SCAN+rVV10 single point (9 atoms, 36 k-points, spin-polarised): 98 s on 4 vCPUs (Intel Xeon).", "Our DFT code, r²SCAN+rVV10 single point, 12 runs (spin-polarised, light settings): from 24 s (9 atoms, 200 k-points) to 7.6 min (36 atoms, 50 k-points) on 16 vCPUs, summing to 27 min.", "Our DFT code, r²SCAN+rVV10 relaxation, 4 runs (spin-polarised): from 4.8 min (9 atoms, 120 k-points, 10 steps) to 11 min (18 atoms, 192 k-points, 6 steps) on 16 vCPUs (AMD EPYC), summing to 29 min.", "Our DFT code, r²SCAN+rVV10 single point (9 atoms, 120 k-points, light settings): 21 s on 4 vCPUs (Intel Xeon).", "Our DFT code, r²SCAN+rVV10 single point, 3 runs (spin-polarised, light settings): from 49 s (18 atoms, 60 k-points) to 6.5 min (36 atoms, 72 k-points) on 16 vCPUs, summing to 9.6 min.", "Our DFT code, r²SCAN+rVV10 relaxation, 4 runs (36 atoms, spin-polarised): from 12 min (36 k-points, 10 steps) to 21 min (96 k-points, 6 steps) on 16 vCPUs, summing to 64 min.", "Our DFT code, r²SCAN+rVV10 single point with band energies (36 atoms, 96 k-points, bands at 128 k-points, spin-polarised): 9.0 min on 16 vCPUs (AMD EPYC).", "Our DFT code, r²SCAN+rVV10 single point with density of states (36 atoms, 16 k-points, 128-point k-mesh for the density of states, spin-polarised): 2.5 min on 16 vCPUs (AMD EPYC).", "Our DFT code, r²SCAN+rVV10+SOC single point with density of states (36 atoms, 16 k-points, 128-point k-mesh for the density of states): 22 min on 16 vCPUs (Intel Xeon).", "Together these used 44 vCPU-hours."]}}